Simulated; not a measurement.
{"property": "adsorption energy", "adsorbate": "SO2", "adsorbate_name": "sulfur dioxide", "adsorbate_formula": "O2S", "surface": "Ru(0001), with a full layer of H in fcc hollows", "series": ["Adsorption of SO2 on Ru(0001), changing how the surface is ended"], "definition": "The energy of the slab with one adsorbate, less those of the relaxed clean slab and the free adsorbate, so that a negative one means binding. It has no zero-point, thermal or spin–orbit term.", "method": "Plane-wave PAW DFT, with a dipole correction and Gaussian smearing of 0.2 eV, extrapolated to none. r²SCAN+rVV10 relaxed the slabs at a cutoff of 570 eV with a shifted 2×2 mesh, and their energies are single points with a shifted 3×3 mesh. rev-vdW-DF2 and vdW-DF2 each relaxed the lowest structure and its references again, with no search of its own (so a looser form may be lower in it) and with the slab scaled to its own lattice, at 510 eV (570 for vdW-DF2). The free adsorbate is in a box, at Γ with 0.01 eV of smearing. The DFT code's cutoffs are the middle of a smooth edge, and its single points have its search for lower electronic states. The slab's runs have no spin.", "slab": "The slab was cut from the bulk crystal, with 4 atomic layers. The lowest 2 are held at the bulk's places. Its cell has 64 Ru and 16 H, and one adsorbate on one side, which is 0.99 per nm².", "search": "The learned potential PET-MAD with D3 and another learned potential proposed poses from 208 starts and 24 further moves. DFT took a few steps in 10 trials, and went on to relax 3. The search was for the whole molecule, and didn't look for its reactions, whose products may lie much lower. Starts were put in contact, so a barrier may lie between the gas and a structure here.", "known_errors": "This sort of face wasn't checked against measurements. On others r²SCAN+rVV10 mostly bound small adsorbates too strongly, with mean errors of 23% for atoms, radicals and CO on bare metals, 31% for other molecules there and 41% on bare conducting compounds. Against the RPA on its own structures, on Cu, Ru, Mo and TiN, r²SCAN+rVV10 bound molecules more strongly by 0.42 eV on average (44%, in 38 cases), and atoms and radicals by 0.45 eV (12%, in 17). rev-vdW-DF2 did so by 21% and 13%. In 70 random cases, two searches that were at least as thorough as this one differed by over 0.05 eV in five (by up to 1.2 eV, or about 50%), and in a sixth only one of them found a minimum with the molecule whole. So a lower structure is missed in a few per cent or more. In 25 cases, 1.3 to 2 times the area moved the energy by 0.02 eV on average (1%), and 0.19 at most. On ten metallic faces two more held layers moved CO's and O's energies by 0.06 eV on average (2%), and by 0.13 at most.", "adsorption_energy_eV": {"r²SCAN+rVV10": -0.84, "rev-vdW-DF2": -0.55, "vdW-DF2": 0.14}, "agreement": "The functionals disagree on the sign, which is negative only in r²SCAN+rVV10 and rev-vdW-DF2. They span 0.98 eV, or 117% of r²SCAN+rVV10's value.", "in_r²SCAN+rVV10": {"geometry": {"about": "A bond here is a distance within 0.4 Å of the sum of two covalent radii, or 0.3 Å with H.", "binding": "Its S is bonded to 2 Ru of the surface; 1 of its O is bonded to 1 Ru of the surface. Within the slab 3 Ru–H bonds opened and 1 Ru–H bond formed.", "bonds_to_the_surface": {"adsorbate S (which had bonds to 2 O) to surface Ru (which had 3 H among its neighbours)": {"ang": [2.29, 2.3], "bond_index_ICOBI": [0.48, 0.48]}, "adsorbate O (which had bonds to 1 S) to surface Ru (which had 3 H among its neighbours)": {"ang": [2.24], "bond_index_ICOBI": [0.26]}}, "height_of_its_lowest_S_over_the_outermost_Ru_ang": 1.9, "its_most_changed_bonds_free_and_adsorbed_ang": {"S–O": [[1.437, 1.508], [1.437, 1.448]]}, "angles_free_and_adsorbed_deg": {"at its bonded S": [[119.1], [113.4]]}, "largest_move_in_the_slab_but_for_H_ang": {"Ru": 0.11}, "shortest_distance_to_its_periodic_images_ang": 8.91}, "parts_of_the_energy_eV": {"straining_the_slab": 1.12, "straining_the_adsorbate": 0.18, "joining_the_two_in_those_shapes": -2.14}, "rVV10's_term_within_the_whole_eV": -0.33, "bader_charges_e": {"net_on_the_adsorbate's_atoms": -0.54, "at_its_closest_bonds_before_and_after": {"adsorbate S (which had bonds to 2 O)": [2.46, 1.96], "adsorbate O (which had bonds to 1 S)": [-1.23, -1.23], "surface Ru (which had 3 H among its neighbours)": [0.21, 0.2]}}, "dipole_of_the_free_adsorbate_debye": 1.56, "work_function_clean_and_covered_eV": [5.08, 5.72], "d_band_centre_of_the_clean_site_from_the_fermi_level_eV": {"Ru": -1.82}, "vibrations": {"about": "Harmonic and unscaled. The slab is fixed but for atoms bonded to the adsorbate (unless 6.5 or more times as heavy as their partner), so some modes are partly the slab's. The zero-point change is with all of it fixed. The adsorbed list has only modes with over 12% of their kinetic energy on the adsorbate. Modes against the surface are rough, and those under 100 cm⁻¹ aren't listed.", "free_per_cm": [1369, 1166, 519], "adsorbed_per_cm": [1237, 966, 526, 368, 304, 268, 246, 230, 201, 197, 180, 173, 146, 122, 113], "change_of_zero_point_energy_on_adsorption_eV": 0.07}, "other_relaxed_structures": [{"binding": "Its S is bonded to 2 Ru of the surface; 1 of its O is bonded to 1 Ru of the surface. Within the slab 3 Ru–H bonds formed.", "closest_bonds": ["adsorbate S (which had bonds to 2 O) to surface Ru (which had 3 H among its neighbours), 2.30 Å", "adsorbate S (which had bonds to 2 O) to surface Ru (which had 3 H among its neighbours), 2.30 Å"], "energy_from_the_same_zero_eV": -0.68}, {"binding": "No atom of it is within bonding distance of the surface, and it has no ordinary hydrogen bond.", "energy_from_the_same_zero_eV": -0.31}], "structure": {"about": "In Å, from the slab's nearest atom, with z along the outward normal.", "cell_ang": [[10.788, 0.0, 0.0], [-5.394, 9.343, 0.0], [0.0, 0.0, 24.0]], "adsorbate": ["O -2.41 -1.37 3.08", "S -1.70 -0.96 1.90", "O -0.41 -0.22 2.19"], "nearest_atoms_of_the_slab": ["Ru 0.00 0.00 0.00", "Ru -2.71 -0.02 0.06", "Ru -1.37 -2.31 0.07", "H 0.00 1.70 0.97", "H 1.48 -0.83 0.99", "H -2.70 -3.17 0.99", "H -4.12 -0.73 0.98", "H -1.37 2.30 1.69", "H -0.04 -3.10 1.03", "H -2.73 1.54 1.01", "Ru -4.10 -2.35 -0.03", "Ru -1.37 2.36 0.10", "Ru 1.35 -2.34 -0.02", "H 2.66 1.55 1.03", "Ru 2.70 0.01 -0.02", "Ru 1.37 2.37 -0.02"]}}, "as_the_other_functionals_relaxed_it": {"rev-vdW-DF2": {"lattice_longer_by_percent": 0.5, "bond_from_its_S_to_Ru_ang": 2.32}, "vdW-DF2": {"lattice_longer_by_percent": 3.6, "bond_from_its_S_to_Ru_ang": 2.41}}, "orbital_levels_from_the_vacuum_eV": {"about": "An empty level within 1.2 eV of the vacuum is left out.", "r²SCAN+rVV10": {"free_adsorbate": {"highest_filled": -8.32, "lowest_empty": -4.34}}}, "runs_below": "They are those on the slab with its adsorbate, and any that ran out of memory. The references' had like inputs, and are left out with their warnings. The first steps were stopped after six on purpose, which the DFT code can call a failure.", "run_times": ["relaxations with a learned potential, and not DFT (83 atoms): 20 s on one shared H100.", "search for poses with the learned potential PET-MAD-S 1.6.0 and D3 (83 atoms): 618 s on 16 vCPUs (AMD EPYC).", "r²SCAN+rVV10 first steps from several poses in the DFT code, 3 runs (83 atoms): 365 to 965 s each on 8 vCPUs (AMD EPYC, Intel Xeon).", "r²SCAN+rVV10 forces at displaced structures, for vibrations, in the DFT code (83 atoms): 5,929 s on 8 vCPUs (Intel Xeon).", "r²SCAN+rVV10 single point, 3 runs (83 atoms): 441 to 803 s each on 8 vCPUs (AMD EPYC, Intel Xeon).", "rev-vdW-DF2 relaxation (83 atoms): 80 s on 8 vCPUs (AMD EPYC).", "rev-vdW-DF2 single point (83 atoms): 122 s on 8 vCPUs (AMD EPYC).", "vdW-DF2 relaxation (83 atoms): 549 s on 8 vCPUs (Intel Xeon).", "vdW-DF2 single point (83 atoms): 125 s on 8 vCPUs (AMD EPYC)."]}